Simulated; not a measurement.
{"formula": "AgGaSeS", "space_group": "I2_12_12_1", "property": "infrared spectrum", "method": {"name": "r²SCAN, from the harmonic vibrations at Γ and the Born charges", "program": "dft", "known_error": "In our tests of r²SCAN on 200 measured infrared and Raman lines of 41 crystals, half of the frequencies were within 1.6% and nine in ten within 7%, soft ones worst, but no intensity was compared with a measurement."}, "notes": ["By symmetry, the optical modes are 4A, seen in Raman spectra alone; and 5B1 + 6B2 + 6B3, seen in both Raman and infrared spectra.", "The lines are at their harmonic, transverse frequencies. Stability away from Γ wasn't calculated. Only some are described one by one, mostly the strongest. Intensities are areas, averaged over directions and for a mole of the formula as it's written. A relative one has the largest as 100. Brackets give the direction of the field that is absorbed. Only the main shares of the kinetic energy are given. A line with no motion named may still stretch bonds.", "The remaining notes are on the crystal's structure and ground state.", "r²SCAN puts Cu's and Ag's filled d levels too high, so such a compound's gap is typically 0.6 to 1.1 eV too narrow, and can close."], "caution": "Some of these results are doubtful; see the notes after them.", "structure": {"cell": {"a": 5.77, "b": 5.988, "c": 10.69}, "sites": [["Ag", "4c", 0, 0.25, 0.1057], ["Ga", "4c", 0, 0.25, 0.6228], ["Se", "4a", 0.2737, 0, 0.25], ["S", "4b", 0.25, 0.5466, 0]], "relaxed_in": "r²SCAN", "starting_structure": "a calculated one from the Open Quantum Materials Database"}, "values": {"infrared_active_lines": 17, "strongest_line_cm-1": 339, "its_intensity_km_per_mol": 200, "total_intensity_km_per_mol": 926, "highest_polar_longitudinal_frequency_cm-1": 365, "lines": [{"frequency_cm-1": 15, "symmetry": "B2 (∥ b)", "relative_intensity": 0, "raman_active": true, "kinetic_energy": "Ag 75%"}, {"frequency_cm-1": 152, "symmetry": "B2 (∥ b)", "relative_intensity": 11, "raman_active": true, "kinetic_energy": "Se 69%, Ag 26%"}, {"frequency_cm-1": 152, "symmetry": "B1 (∥ c)", "relative_intensity": 21, "raman_active": true, "kinetic_energy": "Se 81%"}, {"frequency_cm-1": 212, "symmetry": "B3 (∥ a)", "relative_intensity": 21, "raman_active": true, "kinetic_energy": "S 83%, Ag 16%"}, {"frequency_cm-1": 214, "symmetry": "B1 (∥ c)", "relative_intensity": 48, "raman_active": true, "kinetic_energy": "S 70%"}, {"frequency_cm-1": 248, "symmetry": "B3 (∥ a)", "relative_intensity": 36, "raman_active": true, "kinetic_energy": "Ga 67%, Se 33%", "motion": "stretches Ga–Se"}, {"frequency_cm-1": 248, "symmetry": "B2 (∥ b)", "relative_intensity": 69, "raman_active": true, "kinetic_energy": "Se 52%, Ga 48%", "motion": "stretches Ga–Se"}, {"frequency_cm-1": 314, "symmetry": "B2 (∥ b)", "relative_intensity": 58, "raman_active": true, "kinetic_energy": "S 66%, Ga 31%", "motion": "stretches Ga–S"}, {"frequency_cm-1": 339, "symmetry": "B3 (∥ a)", "relative_intensity": 100, "raman_active": true, "kinetic_energy": "S 80%, Ga 20%", "motion": "stretches Ga–S"}, {"frequency_cm-1": 343, "symmetry": "B1 (∥ c)", "relative_intensity": 80, "raman_active": true, "kinetic_energy": "S 89%", "motion": "stretches Ga–S"}], "all_absorbing_lines_cm-1": [15, 39, 58, 87, 87, 131, 152, 152, 156, 212, 214, 233, 248, 248, 314, 339, 343], "their_relative_intensities": [0, 0, 0, 3, 0, 6, 11, 21, 1, 21, 48, 7, 36, 69, 58, 100, 80]}, "ground_state": {"method": "r²SCAN", "program": "dft", "energy_above_hull_meV_per_atom": 4, "magnetic_order": "none"}, "notes_on_the_results": {"notes": ["The second strongest line, at 343 cm⁻¹, is 80% as strong as the strongest, so a small error could make them change places.", "The Born charges, as means over directions and each element's atoms, are 1.13 for Ag, 2.75 for Ga, −1.80 for Se and −2.08 for S.", "The lowest vibration at Γ, at 15 cm⁻¹, is too near zero to tell whether the crystal would distort."]}, "run_times": {"this_property": ["r²SCAN DFPT Γ-point phonons, permittivity and Born charges with their ground state (8 atoms, 128 k-points, 480-point k-mesh for the field's response in a reduced basis): 12 min on 16 vCPUs (Intel Xeon)."]}}